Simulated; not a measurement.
{"material": "Ruddlesden–Popper Sr₅Zr₄O₁₃, stress-free", "wanted": "its permittivity, soft modes and gap, as a capacitor's dielectric", "series": ["Ruddlesden–Popper Sr₅M₄O₁₃, stress-free: M changes", "Ruddlesden–Popper Srₙ₊₁ZrₙO₃ₙ₊₁, stress-free: n changes", "Ruddlesden–Popper A₅Zr₄O₁₃, stress-free: A changes"], "method": "Plane-wave PAW DFT in VASP 6.6.1 (a patched build, r10), at 0 K and without spin, in a neutral periodic cell, Sr₁₀Zr₈O₂₆. It has a cutoff of 600 eV, mostly the GW potentials, a correction for Pulay stress, and 16 k-points, moved a quarter of a step off Γ. The learned potential PET-MAD searched for distortions from 34 shaken starts, and PBEsol relaxed its lowest 3 minima and went on from the lowest. Each functional relaxed the atoms and the lattice itself, and went on downhill wherever a vibration at Γ was unstable, alone or with a strain, whose stiffness was taken from the learned potential. So only distortions with this cell's period were tried. Force constants are by central differences: along all 129 directions in PBEsol, and along the soft and polar ones (22 in r²SCAN+rVV10 and 24 in the LDA) in the others, with PBEsol's between the rest. Optical permittivities and Born charges are by perturbation theory, which VASP doesn't have for meta-GGAs. So each permittivity that is labelled r²SCAN+rVV10 has that functional's structure and forces, but PBEsol's optical part and Born charges on that structure. For fields of 1 MV/cm, the atoms are relaxed at fixed strain under the field's forces on their zero-field Born charges, with the symmetry that the field leaves. Gaps are on a finer mesh through Γ. A hybrid's is for the r²SCAN+rVV10 structure, as PBEsol's gap there plus the hybrid's change from it on a coarse mesh. The dielectric-dependent hybrid is PBE0 with its share of exact exchange set to 1 over PBEsol's mean optical permittivity there.", "definitions": "Permittivities are relative and at fixed strain, for one domain with classical ions at 0 K, and have no part from moving walls, hopping defects or carriers. a, b and c are the conventional axes of the ideal Ruddlesden–Popper structure, as this cell deforms them. Where it shears them, values along a, b and c are along the three perpendicular directions that lie nearest to them. A mean is a third of the trace. A numerical range is for every force constant being 0.1 eV/Å² stiffer or softer, and a permittivity is given as over a value where a direction that carries a dipole is too flat to resolve. The permittivity between two fields is the change in electric displacement over the change in field, each applied to the relaxed cell. An axis's soft mode is the lowest transverse vibration that gives at least a tenth of the ions' permittivity along it, or else the one that gives most. Where several give about a tenth, a slight change in the forces can change which that is. A negative frequency is an imaginary one. A polar distortion is one that allows a polarisation which the ions on their ideal sites wouldn't, and may be only a dopant's off-centring. Shifts are from the nearest ideal sites, less the anions' mean shift. Their polarisation has no part from the electrons, and includes that of the atoms that move around a dopant or vacancy, which isn't ferroelectricity. Space groups hold within 0.012 Å, and coordinations are Hoppe's effective ones. A cell's framework is the bonds of the cations on Zr's sites, up to 1.3 times each one's mean length. The cell counts as its phase while it keeps most of the ideal framework's bonds, gains few others, and keeps roughly its shape, so it may be tilted, distorted, or rebuilt around a dopant.", "known_errors": ["Against measurements, where the first method is judged by marks that were set beforehand. In these checks alone, a cell with any polar distortion counts as having a 1/ε of 0, since none of the measured crystals is ferroelectric.", "1/ε of zirconates, hafnates, scandates and like perovskites at room temperature, in r²SCAN+rVV10, PBEsol and the LDA: 22 values are off by a mean 10%, 13% and 11%, or with signs −2.5%, −8% and −2.3% (mark 20%). That passes.", "1/ε between undoped oxides or their axes, in r²SCAN+rVV10, PBEsol and the LDA: 20 changes are off by 23%, 24% and 26% of their mean size (mark 50%); the sign is right in 20, 20 and 20 of 20 (mark 80%). That passes. Scored again afterwards, with each polar cell's own permittivity: 20 changes are off by 24%, 26% and 26% of their mean size; the sign is right in 20, 19 and 20 of 20.", "The permittivity in a field has no check against measurements for such oxides.", "Undoped oxides' soft modes at room temperature, in r²SCAN+rVV10, PBEsol and the LDA: 11 values are off by a mean 17%, 27% and 15%, or with signs −14%, −27% and −9% (mark 15%). That misses.", "Undoped oxides' lattice constants at room temperature, in r²SCAN+rVV10, PBEsol and the LDA: 12 values are off by a mean 0.2%, 0.3% and 1.2%, or with signs −0.2%, −0.3% and −1.2% (mark 0.5%). That passes.", "Undoped oxides' optical permittivity, which for the first method is PBEsol's on its structure, in r²SCAN+rVV10, PBEsol and the LDA: 7 values are off by a mean 15%, 16% and 15%, or with signs 15%, 16% and 15% (mark 10%). That misses.", "Undoped oxides' gaps, mostly optical ones, in HSE06, the dielectric-dependent hybrid, r²SCAN+rVV10, PBEsol and the LDA: 18 values are off by a mean 8%, 6%, 29%, 42% and 40%, or with signs −2.6%, 3.0%, −29%, −42% and −40% (mark 10%); 11 changes are off by 38%, 20%, 38%, 48% and 43% of their mean size (mark 50%); the sign is right in 10, 11, 10, 9 and 10 of 11 (mark 80%). That passes.", "A ferroelectric cell's permittivity is that of one frozen domain. So a dopant or strain that makes it more polar can lower it here, and yet raise it at room temperature, by bringing the Curie point nearer. No such permittivity has a check against measurements.", "A finer k-mesh moved a soft mode's force constant by up to 0.1 eV/Å² in rutile, anatase and SrTiO₃, which is about 3% of a permittivity of 100, and 30% of one of 1,000. Equivalent axes can differ by as much. Four cases were repeated whole on finer meshes, which moved their gaps by under 1%.", "In the first 63 repeats in Quantum ESPRESSO, with other potentials, PBEsol's 1/ε differed by a median 3%. Soft crystals differed more: KTaO₃'s permittivity was about 330 here and 2,500 there, and BaO's 109 and 75.", "The learned potential slightly favours polar forms. Of the first 135 cells that were searched again from another seed, two ended lower, by 1 and 4 meV per formula unit. "], "doubts": ["Some of these results are doubtful; see the notes after them."], "static_permittivity_along_a_b_c": {"r²SCAN+rVV10": [32.0, 32.0, 23.2], "PBEsol": [34.0, 34.0, 24.7]}, "mean_static_permittivity": {"r²SCAN+rVV10": 29.1, "PBEsol": 30.9}, "principal_static_permittivities": {"r²SCAN+rVV10": [23.2, 29.1, 35.0], "PBEsol": [24.7, 31.6, 36.3]}, "optical_permittivity_along_a_b_c": {"PBEsol on the r²SCAN+rVV10 structure": [4.51, 4.51, 4.47], "PBEsol": [4.51, 4.51, 4.46]}, "along b (the most polarisable axis in PBEsol)": {"static_permittivity's_numerical_range": {"r²SCAN+rVV10": [31.2, 32.9], "PBEsol": [33.1, 34.9]}, "permittivity_between_fields_of_±1_MV_per_cm": {"r²SCAN+rVV10": 32.0, "PBEsol": 34.1}, "polarisation_gained_in_each_field_uC_per_cm2": {"r²SCAN+rVV10": [2.72, 2.76], "PBEsol": [2.91, 2.94]}, "energy_stored_in_each_field_J_per_cm3": {"r²SCAN+rVV10": [1.35, 1.38], "PBEsol": [1.45, 1.47]}}, "its_share_of_the_ions'_permittivity": {"r²SCAN+rVV10": [0.14, 0.14, 0.2], "PBEsol": [0.16, 0.16, 0.12]}, "the_cell's_lowest_and_highest_optical_vibration_per_cm": {"PBEsol": [58, 772]}, "gap_eV": {"r²SCAN+rVV10": 4.29, "PBEsol": 3.75, "HSE06": 5.36, "dielectric-dependent hybrid": 5.84}, "dielectric-dependent_hybrid's_share_of_exact_exchange": 0.222, "space_group": {"r²SCAN+rVV10": "Cmc2_1, with a polar distortion", "PBEsol": "Cmc2_1, with a polar distortion", "LDA": "Cmc2_1, with a polar distortion"}, "a_b_c_A": {"r²SCAN+rVV10": [4.106, 4.106, 37.259], "PBEsol": [4.098, 4.098, 37.103]}, "angles_deg": {"r²SCAN+rVV10": [90.0, 90.0, 90.2], "PBEsol": [90.0, 90.0, 90.3]}, "volume_per_formula_unit_A3": {"r²SCAN+rVV10": 314.05, "PBEsol": 311.58}, "mean_polar_shift_of_Zr_along_a_b_c_A": {"r²SCAN+rVV10": [-0.009, 0.009, 0.0], "PBEsol": [-0.011, 0.011, 0.0]}, "polarisation_of_the_ions'_shifts_by_formal_charges_uC_per_cm2": {"r²SCAN+rVV10": 3.1, "PBEsol": 3.8}, "mean_angle_at_the_anions_that_join_octahedra_deg": {"r²SCAN+rVV10": 156.4, "PBEsol": 155.7}, "what_explains_them_in_r²SCAN+rVV10": {"by_element": {"Sr": {"mean_bond_A": 2.639, "shortest_bond_A": 2.433, "coordination": 7.1, "largest_shift_A": 0.22, "mean_PBEsol_born_charge_along_a_b_c_e": [2.45, 2.45, 2.56]}, "Zr": {"mean_bond_A": 2.096, "shortest_bond_A": 2.083, "coordination": 6.0, "largest_shift_A": 0.11, "mean_PBEsol_born_charge_along_a_b_c_e": [5.89, 5.89, 5.6]}, "O": {"largest_shift_A": 0.48, "mean_PBEsol_born_charge_along_a_b_c_e": [-2.76, -2.76, -2.71]}}, "framework's_bonds": {"ideal": 48, "lost": 0, "new": 0}, "valence_edge": {"over_the_mean_potential_at_the_oxygen_cores_eV": 121.45, "elements'_shares": {"O": 0.95}}, "conduction_edge": {"over_the_mean_potential_at_the_oxygen_cores_eV": 125.75, "elements'_shares": {"Zr": 0.84, "Sr": 0.11, "O": 0.06}}}, "r²SCAN+rVV10_structure": {"cell_A": [[4.099, 4.099, 0.0], [4.113, -4.113, 0.0], [-2.049, -2.049, -18.629]], "fractional_positions": {"Sr": "0.2064 0.4717 0.4314; 0.1046 0.5300 0.2192; 0.0057 0.4704 0.0000; 0.7250 0.9717 0.4314; 0.2936 0.9717 0.5686; 0.6146 0.0300 0.2192; 0.3954 0.0300 0.7808; 0.4943 0.9704 0.0000; 0.7750 0.4717 0.5686; 0.8854 0.5300 0.7808", "Zr": "0.3332 0.4994 0.6692; 0.4451 0.5005 0.8900; 0.1668 0.9994 0.3308; 0.8359 0.9994 0.6692; 0.0549 0.0005 0.1100; 0.9449 0.0005 0.8900; 0.6641 0.4994 0.3308; 0.5551 0.5005 0.1100", "O": "0.1147 0.2135 0.6552; 0.0405 0.7135 0.6552; 0.2404 0.2136 0.9071; 0.1667 0.7136 0.9071; 0.3422 0.5200 0.5592; 0.3174 0.4829 0.7803; 0.4595 0.2135 0.3448; 0.6288 0.2866 0.6858; 0.3333 0.2136 0.0929; 0.7230 0.2870 0.8730; 0.1578 0.0200 0.4408; 0.7170 0.0200 0.5592; 0.1826 0.9829 0.2197; 0.9628 0.9829 0.7803; 0.9254 0.0192 0.0000; 0.3853 0.7135 0.3448; 0.5570 0.7866 0.6858; 0.2596 0.7136 0.0929; 0.6500 0.7870 0.8730; 0.8712 0.7866 0.3142; 0.9430 0.2866 0.3142; 0.7770 0.7870 0.1270; 0.8500 0.2870 0.1270; 0.7830 0.5200 0.4408; 0.5372 0.4829 0.2197; 0.5746 0.5192 0.0000"}}, "notes_on_the_results": {"doubts": ["In PBEsol the cell is polar, so its permittivity may be a frozen ferroelectric's, and far from that at room temperature."]}, "run_times": ["a search with the learned potential PET-MAD, 3 runs (16 to 44 atoms): 47 to 252 s each on 16 vCPUs (AMD EPYC).", "PBEsol relaxation in VASP, 4 runs (44 atoms): 748 to 1,070 s each on 32 vCPUs (AMD EPYC, Intel Xeon).", "PBEsol forces on displaced atoms in VASP, 12 runs (44 atoms): 891 to 2,273 s each on 32 vCPUs (AMD EPYC, Intel Xeon).", "r²SCAN+rVV10 relaxation in VASP (44 atoms): 3,516 s on 32 vCPUs (Intel Xeon).", "PBEsol permittivity and Born charges by perturbation theory in VASP, 2 runs (44 atoms): 4,303 to 6,540 s each on 32 vCPUs (AMD EPYC, Intel Xeon).", "r²SCAN+rVV10 forces on displaced atoms in VASP, 12 runs (44 atoms): 914 to 1,535 s each on 32 vCPUs (AMD EPYC, Intel Xeon).", "r²SCAN+rVV10 relaxation under constant forces in VASP, 2 runs (44 atoms): 2,407 to 2,523 s each on 32 vCPUs (AMD EPYC, Intel Xeon).", "r²SCAN+rVV10 levels on a fine mesh in VASP (44 atoms): 810 s on 32 vCPUs (AMD EPYC).", "PBEsol relaxation under constant forces in VASP, 2 runs (44 atoms): 594 to 635 s each on 32 vCPUs (Intel Xeon).", "PBEsol levels on a fine mesh in VASP, 2 runs (44 atoms): 330 to 636 s each on 32 vCPUs (AMD EPYC, Intel Xeon).", "LDA relaxation in VASP, 2 runs (44 atoms): 825 to 1,381 s each on 32 vCPUs (AMD EPYC, Intel Xeon).", "LDA forces on displaced atoms in VASP, 7 runs (44 atoms): 696 to 1,582 s each on 32 vCPUs (AMD EPYC, Intel Xeon).", "LDA permittivity and Born charges by perturbation theory in VASP (44 atoms): 4,085 s on 32 vCPUs (AMD EPYC).", "LDA relaxation under constant forces in VASP, 2 runs (44 atoms): 852 to 956 s each on 32 vCPUs (AMD EPYC).", "LDA levels on a fine mesh in VASP (44 atoms): 283 s on 32 vCPUs (Intel Xeon).", "HSE06 single point in VASP, 3 runs (16 to 44 atoms): 338 to 1,901 s each on 32 vCPUs (AMD EPYC).", "dielectric-dependent hybrid single point in VASP (44 atoms): 3,119 s on 32 vCPUs (AMD EPYC).", "PBEsol relaxation in VASP, 4 runs (16 to 20 atoms): 110 to 218 s each on 16 vCPUs (AMD EPYC).", "PBEsol forces on displaced atoms in VASP, 3 runs (16 to 20 atoms): 356 to 692 s each on 16 vCPUs (AMD EPYC, Intel Xeon).", "r²SCAN+rVV10 relaxation in VASP, 2 runs (16 to 20 atoms): 877 to 925 s each on 16 vCPUs (AMD EPYC).", "PBEsol permittivity and Born charges by perturbation theory in VASP, 2 runs (16 to 20 atoms): 721 to 752 s each on 16 vCPUs (AMD EPYC).", "r²SCAN+rVV10 forces on displaced atoms in VASP, 3 runs (16 to 20 atoms): 724 to 888 s each on 16 vCPUs (AMD EPYC, Intel Xeon).", "LDA relaxation in VASP, 2 runs (16 to 20 atoms): 265 to 299 s each on 16 vCPUs (AMD EPYC).", "LDA forces on displaced atoms in VASP, 3 runs (16 to 20 atoms): 158 to 689 s each on 16 vCPUs (AMD EPYC, Intel Xeon).", "PBEsol levels on a fine mesh in VASP, 2 runs (16 to 20 atoms): 141 to 223 s each on 16 vCPUs (AMD EPYC, Intel Xeon)."]}